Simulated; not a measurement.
{"formula": "TiNi6Al5", "space_group": "Immm", "property": "optical response and colour of a metal", "method": {"name": "r²SCAN", "program": "dft", "known_error": "In our tests on 21 metals, its reflectance near 633 nm missed the measured one by 4 percentage points in the median, but by 19 to 28 in copper, TiN and AuAl₂, and in an earlier test by 38 in VN."}, "notes": ["The spectrum is that of independent particles, without local fields or spin–orbit coupling. The free electrons' damping isn't calculated, but taken as 0.1 eV. The transitions between bands are smeared by 0.1 eV, and their lifetimes, which would smooth peaks and dips, are left out.", "A reflectance is a flat surface's at normal incidence, and the colour is that of its mirror reflection in daylight. They and ε are means over polarisations. The film is free-standing and has that mean ε, and the sunlight is AM1.5G. The sphere is far smaller than the wavelength, and a value for a range is a mean over photon energy.", "The lowest plasmon is taken as the first energy at which ε₁ rises through zero with an ε₂ under 2, or under 5 if that zero is sharp. The strongest peak of energy loss can lie far higher. Over 8 eV ε₁ often grazes zero, so the plasmon can be many eV wide, and another zero could have counted. Its energy hasn't been tested against measurement."], "values": {"unscreened_plasma_energy_of_free_electrons_eV": 4.22, "least_unscreened_plasma_energy_over_polarisations_eV": 3.44, "polarisation_of_plasmon_and_onset": "along b", "lowest_plasmon_eV": 17.36, "interband_onset_eV": null, "reflectance_percent": {"450 nm": 46, "550 nm": 48, "633 nm": 49, "650 nm": 50}, "permittivity_at_633_nm": {"ε1": -0.5, "ε2": 15}, "interband_ε2": {"0.5 eV": 88, "0.75 eV": 45, "1 eV": 23, "1.25 eV": 20, "1.5 eV": 17, "2 eV": 15, "3 eV": 11, "5 eV": 9.2}, "plasmonic_quality_−ε1/ε2_at_633_nm": 0.03, "colour_CIELAB": {"L*": 75, "a*": 1, "b*": 2, "C*": 2}, "sunlight_absorbed_by_an_opaque_piece_percent": 43, "daylight_through_a_10_nm_film_percent": 30, "width_of_hyperbolic_range_eV": 0.0, "absorption_of_a_small_sphere_in_water_um2_per_um3": {"400 to 700 nm": 18, "700 to 1350 nm": 7.0}, "mean_interband_ε2_from_800_to_2500_nm": 34}, "structure": {"cell": {"a": 4.073, "b": 5.791, "c": 12.236}, "sites": [["Ti", "2a", 0, 0, 0], ["Ni", "4h", 0, 0.2517, 0.5], ["Ni", "8l", 0, 0.2504, 0.1659], ["Al", "2d", 0.5, 0, 0.5], ["Al", "4i", 0, 0, 0.3331], ["Al", "4j", 0.5, 0, 0.1675]], "relaxed_in": "r²SCAN", "starting_structure": "a calculated one from the Alexandria database"}, "ground_state": {"method": "r²SCAN", "program": "dft", "energy_above_hull_meV_per_atom": 24, "magnetic_order": "none"}, "notes_on_the_results": {"notes": ["The free electrons' plasma energy is 4.22 eV (4.3 along a, 4.8 along b and 3.4 along c). The plasmon is given for light polarised along b, where the crystal conducts best. That polarisation's ε₁ first rises through zero at 1.45 eV, but with an ε₂ of 18 that is too damped to count as a plasmon. The lowest zero that is sharp, or has little loss, is the plasmon at 17.36 eV.", "Up to 8 eV, the mean ε₂ of the transitions between bands has a local peak of 14 at 3.9 eV. For light polarised along b, the ε₂ of the transitions between bands is already over 1 at 0.3 eV, the lowest energy that is looked at, so no onset is given. A clear window, in which it stays under 1 just above the plasmon, is looked for only where the plasmon lies under 5 eV.", "At 633 nm, by axis, ε is 2.9 + 12i along a, −2.2 + 20i along b and −2.1 + 14i along c. Depending on the polarisation, it reflects 42% along a, 56% along b and 51% along c, a contrast of 14 points.", "Between 0.5 and 5 eV, a small sphere of it in water absorbs with its most prominent peak at 3.12 eV, where its cross-section for each volume is 27 μm² per μm³ and ε is 0.22 + 11i for the polarisation that absorbs most. By 5 eV that cross-section has risen further, to 56. The sphere's plasmon needs ε₁ near −3.5 and a small ε₂.", "From 1.46 eV to 2.48 eV, ε₁ is negative for one polarisation and positive for another, and that is the widest of several such stretches. But to count as hyperbolic it has to be larger in size than ε₂ in both, and no such range is 0.05 eV wide. Within that stretch it comes nearest at 1.92 eV, where ε is 2.2 + 12i along a, −1.7 + 21i along b and −2.7 + 14i along c."]}, "run_times": {"this_property": ["r²SCAN single point with independent-particle optics (12 atoms, 432 k-points, 151 bands, k·p interpolation between the k-points): 2.5 min on 4 vCPUs (AMD EPYC)."]}}